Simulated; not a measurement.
{"formula": "Mg3WN4", "space_group": "Pmn2_1", "property": "point defect", "of": {"defect": "O on N's site", "site": ["N", "2a", 0, 0.1361, 0.5978]}, "method": {"name": "r²SCAN supercell at one k-point, searched from several starting structures in PBEsol, corrected for its size, and set against HSE06's band edges", "program": "VASP 6.6.1, with our DFT code for the band edges and the permittivity, and pydefect 0.10.1 for the correction", "known_error": "Twenty donors' levels were 0.15 eV from measured ones on average, but the seven deeper than 0.1 eV were 0.4 off and the worst 1.4; formation energies were 0.5 eV off for Schottky and Frenkel pairs, nearly all in halides, and a like calculation of neutral oxygen vacancies was 0.8 eV off."}, "notes": ["The remaining notes are on the crystal's structure and ground state.", "The gap in r²SCAN is typically 20 to 30% too narrow, by our tests."], "caution": "Some of these results are doubtful; see the notes after them.", "values": {"host_band_gap_eV": 4.83, "stable_charges": [1, 0, -1], "transition_levels": [{"charges": "+1/0", "above_valence_band_eV": 3.77, "below_conduction_band_eV": 1.05}, {"charges": "0/-1", "above_valence_band_eV": 3.85, "below_conduction_band_eV": 0.98}], "formation_energy_with_fermi_level_at_valence_band_top_eV": {"+1": -1.24, "0": 2.53, "-1": 6.38, "-2": 11.36}, "formation_energy_with_fermi_level_in_mid_gap_eV": 1.17, "growth_for_these_energies": {"favours_the_defect": "most", "chemical_potentials_from_elements_at_0_K_eV": {"O": -4.82, "N": -1.03}, "in_equilibrium_with": ["solid MgWN₂ (structure by analogy)", "solid MgO from the Materials Project"]}, "unpaired_electrons": {"+1": 0, "0": 1, "-1": 0}, "capture_of_a_carrier": {"charge_before": 0, "captures": "hole", "zero_phonon_line_eV": 3.77, "relaxation_energy_eV": 0.86, "mean_phonon_energy_meV": 81, "huang_rhys_factor": 10.6, "classical_barrier_to_nonradiative_capture_eV": 2.48, "emission_peak_if_radiative_eV": 2.92, "emission_width_at_300_K_eV": 0.65}}, "structure": {"cell": {"a": 6.734, "b": 5.821, "c": 5.243}, "sites": [["Mg", "2a", 0, 0.1622, 0], ["Mg", "4b", 0.2477, 0.3312, 0.4994], ["W", "2a", 0, 0.8295, 0.4911], ["N", "2a", 0, 0.1361, 0.5978], ["N", "2a", 0, 0.8271, 0.1378], ["N", "4b", 0.2308, 0.6772, 0.5986]], "relaxed_in": "r²SCAN", "starting_structure": "a calculated one from the Open Quantum Materials Database"}, "ground_state": {"method": "r²SCAN", "program": "our DFT code", "energy_above_hull_meV_per_atom": 0, "magnetic_order": "none"}, "notes_on_the_results": {"notes": ["Charges from +1 to −3 were calculated, in a supercell of 64 atoms whose images lie 10.3 Å apart. There, at one mean-value k-point, away from Γ, VASP relaxed 21 defect structures with PBEsol, and then, with r²SCAN, the best at each charge that the defect held. A relaxation stops, often at its first step in the second functional, once it is predicted to gain under 4 meV more in the first or 8 meV in the second, and that gain is counted. One that runs out of steps may have up to 50 meV left. The size correction (after Kumagai and Oba) uses a static permittivity of 8.0 to 9.9 by axis. Of three sites it is on the one that is lowest at a charge of +1, by 0.01 and 0.02 eV in PBEsol. Its other charges were started only there, and on another site its levels may differ.", "Aligned by the mean electrostatic potential, HSE06's valence-band top lies 0.54 eV below r²SCAN's, and its conduction-band bottom 0.21 eV above r²SCAN's, whose gap is 4.07 eV with the supercell's settings. These values leave out spin–orbit coupling, which narrows the ground state's gap by 0.06 eV. Unless it is said below, a deep level stays put while those edges move, so its depth changes by that edge's shift.", "At a charge of +1, it has 1 W at 1.94 Å and 3 Mg at 2.09 to 2.15 Å, where N had 1 W at 1.87 Å and 3 Mg at 2.08 to 2.11 Å. At a charge of 0, with one unpaired electron and 75% of the atoms' spin on one W, it has 3 Mg at 2.02 to 2.07 Å and 1 W at 2.04 Å, where N had 1 W at 1.87 Å and 3 Mg at 2.08 to 2.11 Å. At a charge of −1, it has 3 Mg at 1.91 Å, where N had 1 W at 1.87 Å and 3 Mg at 2.08 to 2.11 Å (of which 1 W is now 2.82 Å away), and lies 0.4 Å off the site.", "At a charge of 0 the defect can capture a hole from the valence-band top, which frees 3.77 eV. The atoms then move, by 1.8 amu^½ Å in mass-weighted distance, and give 0.86 eV to phonons, so the emission peaks at 2.92 eV. Of that relaxation, 0.21 eV is the correction for the cell's size, mostly for the ions' polarisation beyond it. The motion and its forces are only those within the cell. By the forces that set off that motion, the phonons' mean energy is 81 meV, and so the Huang–Rhys factor is 11. That makes the band 0.62 eV wide at half its height in the cold, and 0.65 eV at 300 K. The two states' parabolas cross 2.5 eV up, which is the classical barrier to capture without light. Any error in HSE06's gap passes into these energies. Stiff modes rule the phonons' mean energy, so the Huang–Rhys factor is a lower bound. In our tests in GaN, this method's emission peaks were 0.15 to 0.9 eV too low.", "With the Fermi level at the valence-band top, the formation energy is 17.64 eV at a charge of −3. By these runs that charge is never stable, and in a larger cell the defect may not keep it.", "N₂ and O₂ are taken as no richer than at 1000 K and 1 bar, and all else is at 0 K. With the Fermi level less than 1.24 eV above the valence-band top its energy is below zero, so it would form until it had pushed the Fermi level back.", "The charge 0 is stable by only 0.04 eV, which is within this method's error, so it may not be stable at all. Only the nearest neighbours are listed, so longer bonds may be left out. HSE06 often makes so wide a gap too narrow, by a few tenths of an eV or, in the widest, by over 2 eV, so levels may lie further from one edge or both than is given, and one just inside the true gap may be missed. The edges' error also passes into the formation energies of charged states, and of those with a shallow or localised carrier."]}, "run_times": {"this_property": ["Our DFT code, r²SCAN single point (16 atoms, 48 k-points): 9 s on 4 vCPUs (Intel Xeon 6975P-C).", "Our DFT code, HSE06 single point with band energies (16 atoms, 36 k-points, bands at 8 k-points): 68 s on 16 vCPUs (AMD EPYC).", "Our DFT code, r²SCAN single point with band energies (16 atoms, 108 k-points, bands at 4 k-points): 16 s on 4 vCPUs (Intel Xeon 6975P-C).", "Our DFT code, r²SCAN DFPT Γ-point phonons, permittivity and Born charges with their ground state (16 atoms, 48 k-points, further k-points of its own for the field's response): 95 s on 4 vCPUs (Intel Xeon Platinum 8488C).", "pydefect, finite-size charge corrections, 24 runs: 2 to 4 s each on 4 vCPUs (AMD EPYC), summing to 62 s.", "Its runs, timed or not, include those on the perfect crystal, and any on an element, but not those behind its hull of competing phases."]}}